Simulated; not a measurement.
{"title": "InBr leaving (*As)₂(*AsBr)InBr, on bare InAs(110) (after 1 Br₂)", "sort": "desorption of a product", "process": "chemical etching, by neutral molecules or atoms in a vacuum, with no ions, light or solvent", "equation": "(*As)₂(*AsBr)InBr → the surface without it + InBr(g)", "notation": "A star marks an atom that is bound to the rest of the solid, a dot a dangling bond, and (g) one molecule or atom in the gas.", "surface": "bare InAs(110). The surface had already been through *In + *As + Br₂(g) → *In–Br + *As–Br. Each earlier step gave the lowest such product that a search found, whatever its barrier.", "series": [{"series": "A surface atom desorbs with its end groups (the earlier steps: 1 × Br₂ on one cation; what leaves with it: Br)", "what_changes": "the surface and its site", "here": "bare InAs(110); In"}, {"series": "A surface atom desorbs with its end groups (the surface: bare InAs(110); the earlier steps: 1 × X₂ on one In; what leaves with it: X; the atom: In)", "what_changes": "the halogen X", "here": "Br"}], "method": {"slab": "The slab was cut from the bulk crystal, with 5 atomic layers and a bare, relaxed back. The lowest 2 are held. For this record DFT relaxed all but the 24 held atoms of the slab's 62 (In₃₀As₃₀Br₂), in a periodic cell of 12.90 by 12.16 Å at 90° (1.57 nm²) that is 25 Å high.", "dft": "Plane-wave PAW DFT, with a cutoff of 510 eV (around which the plane waves fade out), a 2×2 mesh of k-points shifted from Γ by 0.5 and 0.5 of a step, Gaussian smearing of 0.01 eV and a dipole correction. Each gas is one molecule in a box, at the same cutoff. Structures were converged on r²SCAN+rVV10's own forces, to 0.03 eV/Å unless a doubt says otherwise, by our optimiser, in which a learned potential only chooses the next point. Each energy is then a single point with a search for lower electronic states, magnetic ones included. The values in HSE06-D3(BJ), rev-vdW-DF2 and RPBE are such single points on r²SCAN+rVV10's structures, and not those methods' own minima or saddles. RPBE has no dispersion term, so can put a state that dispersion binds, as it does a large adsorbed molecule, far too high.", "search": "Paths were searched with the potential PET-MAD (PET-MAD-S 1.6, learned from r²SCAN without spin), with D3(BJ) added. From 1 choice of reacting atoms it relaxed 95 poses with the bonds half made, tried to climb from 3 of them to saddles, and drove the bonds from 10 other starts, and found 9 paths, repeats included. 2 of the lowest paths were then tried in DFT. The record gives the lowest, preferring those without side reactions. Each saddle has a negative curvature in DFT, and was followed down on both sides. A lower path, or another reaction altogether, may exist. Beside those counts, a second search from 21 new starts, with another learned potential, offered DFT two further paths. The lowest product was also sought by a second search, from new starts.", "zero_point_terms": "They are harmonic, from the vibrations of 13 atoms at and around the reacting bonds, with all the others held."}, "known_errors": ["This sort of step hasn't been checked against measurements. Where 17 saddles from the same search were set against experiments, mostly for small molecules on silicon and metals, r²SCAN+rVV10's energy from the gas was off by 0.38 eV on average (70% of their mean size), and too low in 16.", "In a random 44 steps with a whole barrier, a harder search from another seed moved that by a mean 0.04 eV (3%), and lowered no highest saddle by over 0.05 eV, but in two it found only a barrier 0.3 or 0.5 eV (5 or 48%) higher. Of eight with a partial or stray path, it lowered one by 1.05 eV (75% of those barriers' mean). Of 11 with no barrier, it gave a saddle in one. ", "Energies are electronic ones, extrapolated to no smearing, with no zero-point, thermal or entropy terms and no spin–orbit coupling. They hold for this slab and coverage, and the slab's size wasn't varied for this case.", "A surface that earlier steps prepared may not be in its lowest form. "], "doubts": ["Some of these results are doubtful; see the notes after them."], "reacting_bonds": {"mechanism_searched": "The reacting In atom and its Br are drawn away from every atom that holds them. They may rest on others before they desorb.", "site_and_mechanism": "directly", "bonds_to_break": ["In49–As43", "In49–As55", "In49–As59"]}, "outcome": "Two saddles were found on the path. After that the atoms had to be dragged into the product's bonding, and fell out of it when they were let go, so the path's end is no minimum. The path's end lies 0.11 eV above saddle 1, so the whole step needs more than its barrier. The step's largest rise is from the surface before the step to the products apart.", "values": [{"quantity": "barrier, for a part of the step", "definition": "The energy of saddle 1 less that of the surface before the step. It's the path's largest rise from a minimum to a later saddle.", "eV": {"r²SCAN+rVV10": 2.05, "HSE06-D3(BJ)": 2.29, "rev-vdW-DF2": 1.58, "RPBE": 1.91}, "agreement": "The slab's 3 methods with dispersion span 0.71 eV, or 35% of r²SCAN+rVV10's value.", "zero_point_term_to_add_eV": {"r²SCAN+rVV10": -0.03}}, {"quantity": "largest rise", "definition": "Each method's own largest rise from one state to a later one, between the reactants and the products, among the states that it calculated. In r²SCAN+rVV10 it's from the surface before the step to the products apart.", "eV": {"r²SCAN+rVV10": 2.54, "HSE06-D3(BJ)": 2.84, "rev-vdW-DF2": 1.8, "RPBE": 1.91}, "agreement": "The slab's 3 methods with dispersion span 1.04 eV, or 41% of r²SCAN+rVV10's value.", "zero_point_term_to_add_eV": {"r²SCAN+rVV10": -0.04}}, {"quantity": "reaction energy", "definition": "The energy of the products apart less that of the surface before the step. It's negative where the step releases energy. The surface after is the lowest of 2 relaxed forms.", "eV": {"r²SCAN+rVV10": 2.54, "HSE06-D3(BJ)": 2.84, "rev-vdW-DF2": 1.8, "RPBE": 1.14}, "agreement": "The slab's 3 methods with dispersion agree on the sign, and span 1.04 eV, or 41% of r²SCAN+rVV10's value. RPBE, without dispersion, has the same sign as r²SCAN+rVV10.", "zero_point_term_to_add_eV": {"r²SCAN+rVV10": -0.04}}], "notes": ["Where two minima follow each other on the path, the saddle between them wasn't located. They can differ in conformation or in bonding.", "A separate search over sites and conformers found no product of this equation alone that lies more than 0.05 eV below this path's.", "No rate is given, since the barrier or the vibrations that were calculated don't support one."], "states": {"about": "All of these are r²SCAN+rVV10's, unless a key names another method. An atom's number is its place in the cell, and a bonded neighbour is any atom within about 1.3 times the sum of the covalent radii, which at a saddle can be a mere contact. Energies count from the surface before the step, with any arriving gas far away. An imaginary wavenumber is from DFT's curvature along a direction that the optimiser's model gave, so its size is a lower limit. Atoms' moments are Hirshfeld's. A slab's gap and edges are those of the whole thin slab at its k-points, surface states and underside included, so they aren't the material's own. Those points omit Γ, so they can overstate even the slab's gap, and serve only to compare states. Where a molecule has no bound empty level, its LUMO is a state of its box. The dipole is the whole cell's, and is positive where its positive end is on top.", "in_order": [{"state": "the surface before the step", "is": "a minimum", "energy_eV": 0.0, "lengths_Å": {"In49–As43": 2.64, "In49–As55": 2.76, "In49–As59": 2.6}, "bonded_neighbours_Å": {"As43": "In28 2.62, In49 2.64, In39 2.64, In37 2.65", "In49": "Br61 2.52, As59 2.60, As43 2.64, As55 2.76", "As55": "Br62 2.38, In51 2.65, In40 2.66, In49 2.76", "As59": "In53 2.59, In49 2.60, In38 2.64"}, "bader_charges_e": {"As43": -0.83, "In49": 0.97, "As55": -0.26, "As59": -0.64}, "gap_eV": {"r²SCAN+rVV10": 1.71, "HSE06-D3(BJ)": 2.04}, "band_edges_from_the_vacuum_eV": {"r²SCAN+rVV10": {"highest_filled": -5.81, "lowest_empty": -4.1}, "HSE06-D3(BJ)": {"highest_filled": -5.97, "lowest_empty": -3.94}}, "dipole_e_Å": -0.37}, {"state": "the path's start", "is": "a minimum", "energy_eV": 0.0, "lengths_Å": {"In49–As43": 2.64, "In49–As55": 2.76, "In49–As59": 2.6}}, {"state": "saddle 1", "is": "a saddle", "energy_eV": 2.05, "lengths_Å": {"In49–As43": 2.79, "In49–As55": 4.81, "In49–As59": 2.83}, "imaginary_wavenumber_per_cm": 71, "bonded_neighbours_Å": {"As43": "In37 2.62, In28 2.64, In39 2.69, In49 2.79", "In49": "Br61 2.75, As43 2.79, As59 2.83, As60 3.20", "As55": "In51 2.64, In40 2.73, Br62 2.67, Br61 2.77", "As59": "In53 2.60, In38 2.69, In49 2.83"}, "bader_charges_e": {"As43": -0.75, "In49": 0.72, "As55": -0.05, "As59": -0.58}, "moments_muB": {"cell": 0.0, "As59": -0.45, "In49": 0.23}, "gap_eV": {"r²SCAN+rVV10": 0.38, "HSE06-D3(BJ)": 0.57}, "dipole_e_Å": -0.13, "other_bonds_since_the_reactants": "In49–As60, In52–Br62 and As55–Br61 formed"}, {"state": "intermediate 1", "is": "a minimum", "energy_eV": 1.54, "lengths_Å": {"In49–As43": 3.27, "In49–As55": 5.09, "In49–As59": 3.1}, "other_bonds_since_the_reactants": "As43–As59, In49–As60, In52–Br62 and As55–Br61 formed"}, {"state": "intermediate 2", "is": "a minimum", "energy_eV": 1.6, "lengths_Å": {"In49–As43": 3.65, "In49–As55": 5.9, "In49–As59": 2.59}, "other_bonds_since_the_reactants": "In38–In53, As43–As59, In49–As60 and In52–Br62 formed, and In38–As59 parted"}, {"state": "saddle 2", "is": "a saddle", "energy_eV": 1.92, "lengths_Å": {"In49–As43": 3.49, "In49–As55": 5.06, "In49–As59": 3.04}, "imaginary_wavenumber_per_cm": 33, "bonded_neighbours_Å": {"As43": "As59 2.52, In28 2.63, In37 2.65, In39 2.77", "In49": "Br61 2.54, As60 3.02, As59 3.04", "As55": "Br62 2.44, In51 2.65, In40 2.68", "As59": "As43 2.52, In53 2.71, In38 2.99, In49 3.04"}, "bader_charges_e": {"As43": -0.61, "In49": 0.72, "As55": -0.13, "As59": -0.32}, "gap_eV": {"r²SCAN+rVV10": 0.89, "HSE06-D3(BJ)": 1.12}, "dipole_e_Å": -0.58, "other_bonds_since_the_reactants": "In49–As60 and In52–Br62 formed"}, {"state": "intermediate 3", "is": "a minimum", "energy_eV": 0.96, "lengths_Å": {"In49–As43": 3.66, "In49–As55": 5.39, "In49–As59": 3.18}, "other_bonds_since_the_reactants": "As43–As59, In49–As60, In52–Br62 and In53–Br61 formed"}, {"state": "the path's end", "is": "no minimum, but the point to which the atoms were dragged", "energy_eV": 2.16, "lengths_Å": {"In49–As43": 6.14, "In49–As55": 7.26, "In49–As59": 5.43}, "other_bonds_since_the_reactants": "As43–As59 and In52–Br62 formed"}, {"state": "the surface after the step", "is": "a minimum", "bonded_neighbours_Å": {"As43": "As59 2.56, In28 2.63, In37 2.67, In39 2.85", "As55": "Br62 2.44, In51 2.64, In40 2.68", "As59": "As43 2.56, In53 2.67, In38 2.77"}, "bader_charges_e": {"As43": -0.61, "As55": -0.13, "As59": -0.34}, "gap_eV": {"r²SCAN+rVV10": 1.29, "HSE06-D3(BJ)": 1.64}, "band_edges_from_the_vacuum_eV": {"r²SCAN+rVV10": {"highest_filled": -5.5, "lowest_empty": -4.2}, "HSE06-D3(BJ)": {"highest_filled": -5.65, "lowest_empty": -4.01}}, "dipole_e_Å": -0.07, "other_bonds_since_the_reactants": "As43–As59 and In52–Br62 formed"}, {"state": "the leaving gas", "is": "a molecule of InBr", "bonded_neighbours_Å": {"In49": "Br61 2.56"}, "bader_charges_e": {"In49": 0.63}, "homo_lumo_gap_eV": {"r²SCAN+rVV10": 4.08, "HSE06-D3(BJ)": 4.48}}]}, "structures": {"about": "Positions in Å of the reacting groups and the atoms that hold them, with the vacuum along +z. The minima and saddles are r²SCAN+rVV10's. The slab is periodic in its plane, so two bonded atoms may be printed a cell apart.", "the path's start": "In28 4.27 12.14 10.58; In37 2.18 9.08 12.82; In38 2.17 15.12 12.81; In39 6.41 9.08 12.85; In40 6.43 15.24 12.58; As43 4.30 10.67 12.74; In49 4.00 12.21 14.87; In51 8.82 12.52 14.40; In53 0.01 12.60 14.45; As55 6.39 13.56 14.65; As59 2.10 13.96 15.18; As60 2.14 7.79 15.15; Br61 4.34 10.71 16.86; Br62 6.57 15.25 16.31", "saddle 1": "In28 4.29 12.19 10.58; In37 2.13 9.01 12.58; In38 2.26 15.20 12.72; In39 6.39 9.18 12.90; In40 6.57 15.10 12.89; As43 4.16 10.67 12.73; In49 3.62 10.68 15.47; In51 8.94 12.71 14.52; In53 0.17 12.49 14.21; As55 6.93 14.17 15.43; As59 2.69 13.11 14.36; As60 2.18 7.86 15.00; Br61 6.18 11.55 15.95; Br62 8.25 16.33 16.28", "saddle 2": "In28 4.23 12.20 10.53; In37 2.08 9.02 12.63; In38 2.36 14.83 12.91; In39 6.31 9.27 12.93; In40 6.63 15.16 12.74; As43 4.02 10.83 12.76; In49 3.90 9.97 16.13; In51 9.13 12.71 14.44; In53 0.48 12.41 14.23; As55 6.88 13.93 15.11; As59 3.18 12.44 14.50; As60 2.13 7.80 15.01; Br61 3.52 9.57 18.62; Br62 7.79 15.91 16.22", "the surface after the step": "In28 4.24 12.15 10.56; In37 2.10 9.07 12.74; In38 2.43 14.90 12.73; In39 6.30 9.31 13.03; In40 6.62 15.15 12.71; As43 3.98 10.96 12.90; In51 9.09 12.71 14.43; In53 0.39 12.42 14.25; As55 6.83 13.92 15.08; As59 3.03 12.78 14.42; As60 2.11 7.79 15.08; Br62 7.75 15.88 16.19"}, "notes_on_the_results": {"doubts": ["In49–As43 parted between intermediate 1 and intermediate 2, where no saddle was located, so the saddles given are those of other parts of the step."]}, "run_times": ["search for the lowest product with the learned potential PET-MAD and D3(BJ), 2 runs (62 atoms): 60 to 137 s each on 16 vCPUs (AMD EPYC, Intel Xeon).", "r²SCAN+rVV10 relaxation, with the learned potential PET-MAD choosing the steps, 7 runs (60 to 62 atoms): 48 to 159 s each on 16 vCPUs (AMD EPYC, AMD EPYC 9755, Intel Xeon).", "r²SCAN+rVV10 single point, with a search for lower electronic states, 15 runs (60 to 62 atoms): 102 to 1,178 s each on 16 vCPUs (AMD EPYC, Intel Xeon).", "r²SCAN+rVV10 relaxation of a molecule in the DFT code, with the learned potential PET-MAD choosing the steps, 2 runs (2 atoms): 9 to 11 s each on 8 vCPUs (AMD EPYC).", "r²SCAN+rVV10 single point of a molecule in the DFT code, with a search for lower electronic states, 2 runs (2 atoms): 12 to 16 s each on 8 vCPUs (AMD EPYC, AMD EPYC 9755).", "relaxations with the learned potential PET-MAD and D3(BJ) (62 atoms): 58 s on 8 vCPUs (AMD EPYC).", "search for the step's paths with the learned potential PET-MAD and D3(BJ) (62 atoms): 1,096 s on 16 vCPUs (AMD EPYC).", "starts for a second search with the learned potential PET-MAD and D3(BJ) (62 atoms): 74 s on 8 vCPUs (AMD EPYC).", "searches for saddles and their ends with a learned potential, and not DFT (62 atoms): 50 s on one shared H100.", "single points on a second search's paths with the learned potential PET-MAD and D3(BJ) (62 atoms): 41 s on 4 vCPUs (AMD EPYC).", "r²SCAN+rVV10 search for saddles and their ends in the DFT code, with the learned potential PET-MAD choosing the steps (62 atoms): 16,570 s on 16 vCPUs (Intel Xeon 6975P-C).", "first guesses at the step's saddles with the learned potential PET-MAD and D3(BJ) (62 atoms): 84 s on 16 vCPUs (Intel Xeon).", "relaxations with a learned potential, and not DFT (60 atoms): 4 s on one shared H100.", "checks of the proposed structures with the learned potential PET-MAD and D3(BJ) (62 atoms): 13 s on 8 vCPUs (AMD EPYC).", "rev-vdW-DF2 single point of a molecule in the DFT code, with a search for lower electronic states (2 atoms): 14 s on 8 vCPUs (AMD EPYC 9755).", "RPBE single point of a molecule in the DFT code, with a search for lower electronic states (2 atoms): 8 s on 8 vCPUs (AMD EPYC 9755).", "HSE06-D3(BJ) single point of a molecule in the DFT code, with a search for lower electronic states (2 atoms): 16 s on 8 vCPUs (AMD EPYC 9755).", "rev-vdW-DF2 single point, with a search for lower electronic states (62 atoms): 86 s on 16 vCPUs (AMD EPYC).", "RPBE single point, with a search for lower electronic states (62 atoms): 110 s on 16 vCPUs (AMD EPYC 9755).", "HSE06-D3(BJ) single point, with a search for lower electronic states (62 atoms): 23 s on one H100.", "rev-vdW-DF2 single points on 3 structures in the DFT code, with a search for lower electronic states (62 atoms): 554 s on 16 vCPUs (AMD EPYC 9755).", "RPBE single points on 3 structures in the DFT code, with a search for lower electronic states (62 atoms): 515 s on 16 vCPUs (AMD EPYC 9755).", "HSE06-D3(BJ) single points on 3 structures in the DFT code, with a search for lower electronic states (62 atoms): 66 s on one H100.", "r²SCAN+rVV10 force constants by finite differences in the DFT code, 4 runs (60 to 62 atoms): 800 to 3,908 s each on 16 vCPUs (AMD EPYC).", "r²SCAN+rVV10 force constants by finite differences in the DFT code (2 atoms): 41 s on 8 vCPUs (Intel Xeon 6975P-C)."]}